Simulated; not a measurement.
{"formula": "Ge0.927C0.073", "space_group": "Fd-3m", "property": "random alloy", "of": {"alloy": "Ge1-xCx", "x": 0.073}, "method": {"name": "r²SCAN on a special quasirandom cell of 110 atoms, at 0 K and without the entropy of mixing; the gap is HSE06's without spin–orbit coupling, self-consistent on one k-point, plus what a dense mesh adds in the end members, and with degenerate band edges averaged", "program": "The DFT code, and icet 4.0 for the arrangement", "known_error": "In our tests on 14 alloys of tetrahedral semiconductors, the gap (with spin–orbit coupling, where that was calculated) was on average 0.2 eV narrower than the measured one (mostly at low temperature)."}, "notes": ["The cell holds only 8 C atoms, so it is a rough stand-in for a random alloy.", "The distances are means over each shared site's 4 nearest atoms.", "The formation energy is relative to diamond Ge and graphite.", "Coordinates of k are in the reciprocal axes of the conventional cell."], "structure": {"origin_choice": 2, "cell": {"a": 5.526}, "sites": [[{"Ge": 0.927, "C": 0.073}, "8a", 0.125, 0.125, 0.125]], "relaxed_in": "r²SCAN", "starting_structure": "one between the relaxed Ge and C, both begun in the structure of Ge, which is a measured one from the Crystallography Open Database"}, "values": {"band_gap_eV": 0.12, "band_gap_with_spin_orbit_eV": 0.1, "gap_type": null, "bowing_at_this_x_eV": null, "end_members_gaps_in_this_structure_eV": {"Ge": 0.77, "C": 5.3}, "mixing_energy_meV_per_atom": 163.1, "interaction_parameter_eV_per_shared_site": 2.419, "formation_energy_eV_per_atom": 0.172, "density_g_per_cm3": 5.37, "volume_Å3_per_atom": 21.09, "volume_above_vegards_law_percent": 0.4, "mean_nearest_neighbour_distances_Å": {"Ge–Ge": 2.45, "Ge–C": 2.06, "C–C": 3.42}}, "ground_state": {"method": "r²SCAN", "program": "dft", "energy_above_hull_meV_per_atom": 172}, "notes_on_the_results": {"notes": ["The conduction bottom has only 3% of its weight near k = (0.72, 0, 0). So the gap is neither direct nor indirect, and may be that of an impurity level within Ge's gap.", "The gap with spin–orbit coupling is HSE06's, less the 0.02 eV that the coupling takes from r²SCAN's gap in this cell.", "The bowing has no value, since a band edge is unlike the end members'. Taken as they stand, the gaps would give 18.99 eV.", "That figure is of the gap from Γ to near k = (0.72, 0, 0), which is 1.10 eV in Ge and 5.30 in C.", "Among measured and predicted phases the hull is of Ge in its lowest form and C in its lowest form, and lies 9 meV per atom below the end members in this structure, from which the mixing energy is taken.", "The mixing energy takes the end members on their usual meshes, and would be 165.3 meV per atom with them on the cell's own k-points. In our tests on small cells of metals, the k-points left errors of up to 4 meV per atom in the mixing energy.", "The structure is the supercell's average, in Ge's symmetry, and the atoms lie up to 0.60 Å from its sites. A learned potential took the relaxation's first steps, and DFT finished it."]}, "run_times": {"this_property": ["r²SCAN single point, 2 runs (2 atoms): 3 s (6×6×6 k-mesh, spin-polarised) and 3 s (9×9×9 k-mesh) on 4 vCPUs (Intel Xeon 6975P-C).", "r²SCAN relaxation (2 atoms, 7×7×7 k-mesh, 4 steps): 3 s on 4 vCPUs (Intel Xeon 6975P-C).", "r²SCAN single point with band energies, 3 runs (2 atoms, 8×8×8 k-mesh): from 2 s (bands at 13 k-points) to 4 s (bands at 96 k-points) on 4 vCPUs, summing to 9 s.", "The learned potential PET-MAD, first guess at the structure, which DFT may not use (2 atoms): 9 s on 4 vCPUs (Intel Xeon).", "r²SCAN single point, 6 runs (2 atoms): from 2 s (9×9×9 k-mesh, spin-polarised) to 19 s (2,640 k-points) on 4 vCPUs (AMD EPYC), summing to 35 s.", "r²SCAN single point (110 atoms, 48 k-points): 9.3 min on 16 vCPUs (Intel Xeon).", "r²SCAN relaxation (2 atoms, 9×9×9 k-mesh, 6 steps): 9 s on 4 vCPUs (AMD EPYC).", "r²SCAN relaxation (110 atoms, 2×2×2 k-mesh, 5 steps): 3.0 min on 16 vCPUs (Intel Xeon).", "r²SCAN single point with band energies, 4 runs (2 atoms): from 2 s (9×9×9 k-mesh, bands at 8 k-points) to 3 s (55 k-points, bands at 3 k-points) on 4 vCPUs (AMD EPYC), summing to 10 s.", "r²SCAN single point with band energies (110 atoms, 1 k-point, bands at 8 k-points): 73 s on 16 vCPUs (Intel Xeon).", "The learned potential PET-MAD, relaxations of the shaken end members, with the choice of their supercell (110 atoms): 42 s on 4 vCPUs (Intel Xeon).", "HSE06 single point with band energies, 4 runs (2 atoms, bands at 3 k-points): from 2 s (55 k-points) to 8 s (7×7×7 k-mesh) on 16 vCPUs, summing to 20 s.", "icet and the learned potential PET-MAD, search for a special quasirandom structure, and its relaxation to start DFT from (110 atoms): 57 s on 4 vCPUs (Intel Xeon).", "r²SCAN+SOC single point with band energies, 2 runs (2 atoms, 55 k-points, bands at 3 k-points): 2 to 4 s each on 4 vCPUs (AMD EPYC).", "r²SCAN+SOC single point with band energies (110 atoms, 1 k-point, bands at 2 k-points): 2.9 min on 16 vCPUs (AMD EPYC).", "HSE06 single point with unfolded bands (110 atoms, 1 k-point, bands at 3 k-points): 41 min on 32 vCPUs (AMD EPYC).", "Together these used 26 vCPU-hours.", "Its runs, timed or not, include those on its pure end members."]}}